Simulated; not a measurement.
{"formula": "Y2Au", "space_group": "Cmc2_1", "property": "relaxed structure and formation energy", "method": {"name": "r²SCAN", "program": "our DFT code", "known_error": "On alloys and other crystals with few anions or none in our tests, it missed measured formation enthalpies by 0.05 eV per atom and volumes by 1.5% on average. Its competing phases and elements may have used any of our builds. Put on one zero, their energies agreed within 0.13 meV per atom in nine of ten, but about one magnetic run in fifty ended in another state."}, "notes": ["A learned potential took the relaxation's first steps, and DFT finished it. No distortion of lower symmetry was looked for, except any that an order of spins or orbitals brings, so the crystal may be unstable against one.", "The values with spin–orbit coupling rest on a further run, with no atom moved and the spins started along c. All the others leave it out. In our tests on six compounds, our DFT code and VASP differed by 0.01 eV per atom on average in the coupling's effect on the formation energy.", "The hull is built from a list of measured and predicted phases of these elements, in the same method. Most of those were relaxed by a learned potential and then loosely by DFT, which in a few left the potential's cell as it was.", "In our tests the cohesive energies of 22 transition metals missed by 0.4 eV per atom on average, and a compound carries its elements' errors in proportion.", "The states at the Fermi level are averaged over about 0.1 eV.", "A label such as Y1 counts that element's sites, in the structure's order.", "The formation energy is relative to hcp Y (ferromagnetic in r²SCAN, unlike the real metal; the moments lower that metal by about 40 meV per Y atom) and fcc Au."], "caution": "Some of these results are doubtful; see the notes after them.", "structure": {"cell": {"a": 3.758, "b": 12.839, "c": 6.871}, "sites": [["Y", "4a", 0, 0.0217, 0], ["Y", "4a", 0, 0.2917, 0.1879], ["Au", "4a", 0, 0.3807, 0.7728]], "relaxed_in": "r²SCAN", "before_relaxation": {"source": "a calculated one from the Alexandria database", "space_group": "Cmc2_1", "cell": {"a": 3.782, "b": 12.818, "c": 6.887}, "sites": [["Y", "4a", 0, 0.0238, 0], ["Y", "4a", 0, 0.2949, 0.1849], ["Au", "4a", 0, 0.38, 0.7728]]}}, "values": {"formation_energy_eV_per_atom": -0.642, "energy_above_hull_meV_per_atom": 67, "cohesive_energy_eV_per_atom": 4.53, "band_gap_eV": 0.0, "states_at_fermi_level_per_eV_per_atom": 0.82, "unenhanced_sommerfeld_coefficient_mJ_per_K2_per_mol_of_atoms": 1.94, "density_g_per_cm3": 7.51, "volume_Å3_per_atom": 27.63, "magnetic_order": "antiferromagnetic", "kind_of_order_is_decided_in_this_method": true, "net_moment_μB_per_formula_unit": 0.0, "formation_energy_with_spin_orbit_eV_per_atom": -0.674, "band_gap_with_spin_orbit_eV": 0.0, "states_at_fermi_level_with_spin_orbit_per_eV_per_atom": 0.78, "dimensions_of_bonding": 3, "is_polar": true, "nearest_neighbours_Å": {"Y–Au": 2.94}, "neighbours": {"Y1": "4 Au (2 at 2.94 and 2 at 3.04 Å) and 9 Y at 3.48 to 3.76 Å", "Y2": "3 Au (2 at 2.96 and 1 at 3.07 Å) and 7 Y at 3.70 to 3.76 Å", "Au": "7 Y at 2.94 to 3.07 Å"}, "shortest_distances_of_other_pairs_Å": {"Au–Au": 3.76}, "lowest_mixture_of_other_formulas": [{"formula": "Y5Au2", "space_group": "C2/c", "share_of_atoms": 0.778, "formation_energy_eV_per_atom": -0.578, "structure_is_from": "Alexandria"}, {"formula": "YAu", "space_group": "Cmcm", "share_of_atoms": 0.222, "formation_energy_eV_per_atom": -0.957, "structure_is_from": "the Materials Project"}], "energy_above_that_mixture_meV_per_atom": 21}, "measured": ["Measured on Y2Au (Pnma): volume 26.05 Å³/atom (293 K, diffraction)."], "notes_on_the_results": {"notes": ["The crystal lies 67 meV per atom above another structure of this formula, a measured one (COD 2018284) in space group Pnma. That structure has a formation energy of −0.709 eV per atom and 26.5 Å³ per atom, and is listed with 12 atoms in its primitive cell. On its own mesh of k-points, that structure's gap is zero in r²SCAN.", "DFT often gives a metal weak moments that the real one lacks, so this one's may not be real."]}, "run_times": {"relaxation_and_ground_state": ["The learned potential PET-MAD, first guess at the structure, which DFT may not use (6 atoms): 10 s on 4 vCPUs (AMD EPYC).", "Our DFT code, r²SCAN single point, 8 runs: from 14 s (6 atoms, 192 k-points, light settings) to 3.2 min (6 atoms, 540 k-points, spin-polarised) on 4 vCPUs (Intel Xeon), summing to 12 min.", "Our DFT code, r²SCAN single point, 2 runs (spin-polarised): 25 s (12 atoms, 96 k-points, light settings) and 86 s (6 atoms, 540 k-points) on 16 vCPUs (Intel Xeon).", "Our DFT code, r²SCAN relaxation, 2 runs (6 atoms, 240 k-points, spin-polarised): 24 s (5 steps) and 31 s (4 steps) on 16 vCPUs (Intel Xeon).", "Our DFT code, r²SCAN single point with band energies (6 atoms, 540 k-points, bands at 377 k-points, spin-polarised): 1.8 min on 16 vCPUs (Intel Xeon).", "Our DFT code, r²SCAN single point with density of states (6 atoms, 144 k-points, 1,152-point k-mesh for the density of states, spin-polarised): 20 s on 16 vCPUs (Intel Xeon).", "Our DFT code, r²SCAN+SOC single point with density of states (6 atoms, 144 k-points, 1,152-point k-mesh for the density of states): 1.8 min on 16 vCPUs (Intel Xeon).", "Together these used 2.6 vCPU-hours."]}}